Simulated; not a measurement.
{"formula": "Hf3Co8In", "space_group": "P3m1", "property": "electric field gradients and quadrupole couplings", "method": {"name": "r²SCAN", "program": "dft", "known_error": "In our tests on 74 crystals, none a known magnet or with a U, 83 quadrupole couplings lay typically 10% from the measured ones, but small ones can be far off, and in four salts with nearly degenerate d orbitals Fe's Mössbauer splittings were mostly 1.6 to 3 times too large."}, "notes": ["The gradients are for atoms at rest. Vzz is the tensor's principal value of largest size. A coupling is the size of eQVzz/h, for the isotope's tabulated quadrupole moment Q (Stone, IAEA, INDC(NDS)-0833, 2021). A site's number counts its element's sites in the structure's order.", "Spin–orbit coupling is left out, which can move the gradients at and beside Hf and In. In our tests it moved some heavy elements' by next to nothing, and Bi's in Bi₂Se₃ by over half.", "The gradients are those of the magnetic state, whose order, uneven filling of the orbitals or slight distortion can give a site a gradient or an asymmetry that the structure's symmetry forbids. Where it makes a site's atoms differ, the largest is given. An NQR line leaves out the hyperfine field of that order, which would split it.", "The remaining notes are on the crystal's structure and ground state.", "r²SCAN puts the magnetic metals Cr, Fe and Co too low in energy beside many of their compounds, so one that has been made can seem unstable, most of all where that element is among its competing phases.", "r²SCAN can give a metal moments that are too large, or that the real one lacks, and can choose the wrong order."], "values": {"sites": {"Hf1": {"Vzz_1e21_V_per_m2": -2.43, "asymmetry": 0.0, "isotope": "177Hf", "quadrupole_coupling_size_MHz": 198, "highest_NQR_line_MHz": 42.4}, "Hf2": {"Vzz_1e21_V_per_m2": -1.83, "asymmetry": 0.0, "isotope": "177Hf", "quadrupole_coupling_size_MHz": 149, "highest_NQR_line_MHz": 31.9}, "Hf3": {"Vzz_1e21_V_per_m2": 3.64, "asymmetry": 0.0, "isotope": "177Hf", "quadrupole_coupling_size_MHz": 297, "highest_NQR_line_MHz": 63.6}, "Co1": {"Vzz_1e21_V_per_m2": -4.81, "asymmetry": 0.0, "isotope": "59Co", "quadrupole_coupling_size_MHz": 48.9, "highest_NQR_line_MHz": 10.5}, "Co2": {"Vzz_1e21_V_per_m2": -2.73, "asymmetry": 0.0, "isotope": "59Co", "quadrupole_coupling_size_MHz": 27.7, "highest_NQR_line_MHz": 5.93}, "Co3": {"Vzz_1e21_V_per_m2": 2.77, "asymmetry": 0.65, "isotope": "59Co", "quadrupole_coupling_size_MHz": 28.1, "highest_NQR_line_MHz": 5.76}, "Co4": {"Vzz_1e21_V_per_m2": -4.51, "asymmetry": 0.14, "isotope": "59Co", "quadrupole_coupling_size_MHz": 45.8, "highest_NQR_line_MHz": 9.8}, "In": {"Vzz_1e21_V_per_m2": 1.35, "asymmetry": 0.0, "Vzz_axis": "along c (towards a neighbouring Hf)", "isotope": "115In", "quadrupole_coupling_size_MHz": 25.2, "highest_NQR_line_MHz": 4.2}}}, "structure": {"cell": {"a": 4.859, "c": 8.018}, "sites": [["Hf", "1a", 0, 0, 0], ["Hf", "1a", 0, 0, 0.3747], ["Hf", "1b", "1/3", "2/3", 0.5136], ["Co", "1c", "2/3", "1/3", 0.4341], ["Co", "1c", "2/3", "1/3", 0.9415], ["Co", "3d", 0.4979, 0.5021, 0.1941], ["Co", "3d", 0.8353, 0.1647, 0.6871], ["In", "1b", "1/3", "2/3", 0.8847]], "relaxed_in": "r²SCAN", "starting_structure": "a calculated one from the Alexandria database"}, "ground_state": {"method": "r²SCAN", "program": "dft", "energy_above_hull_meV_per_atom": 44, "magnetic_order": "ferromagnetic"}, "notes_on_the_results": {"notes": ["By Löwdin's projections, In's p orbital along the axis of Vzz holds 0.94 electrons, and the two across it 0.96 each on average. These counts move charge from anions to cations, so they compare only between sites with like neighbours, and to about 0.03 electron. In our tests an imbalance of under 0.2 electron followed the gradient poorly.", "At Hf1, Hf2, Hf3, Co1, Co2, Co3 and Co4, a coarser mesh of k-points may change the gradient by up to a quarter, or by 0.04 × 10²¹ V/m² where it is small."]}, "run_times": {"this_property": ["r²SCAN single point with electric field gradients, 2 runs (12 atoms, spin-polarised): 77 s (600 k-points) and 2.9 min (1,352 k-points) on 16 vCPUs (AMD EPYC).", "r²SCAN single point (12 atoms, 600 k-points, spin-polarised): 92 s on 16 vCPUs (AMD EPYC).", "Together these used 91 vCPU-minutes."]}}